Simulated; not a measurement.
{"formula": "Sr3SnO", "space_group": "Pm-3m", "property": "a calculation that gave no result", "of": {"calculation": "the Boltzmann equation for a metal", "settings": {"spin-orbit": false, "functional": "r2SCAN"}}, "method": {"name": "An attempt at harmonic phonons and their coupling to the electrons by linear response in r²SCAN, without spin–orbit coupling, and then at the Boltzmann equation", "program": "dft"}, "caution": "The crystal's structure or ground state is in some doubt; see the notes after the results.", "structure": {"cell": {"a": 5.121}, "sites": [["Sr", "3c", 0, 0.5, 0.5], ["Sn", "1a", 0, 0, 0], ["O", "1b", 0.5, 0.5, 0.5]], "relaxed_in": "r²SCAN+rVV10", "starting_structure": "a calculated one from the Materials Project"}, "ground_state": {"method": "r²SCAN+rVV10", "program": "dft", "energy_above_hull_meV_per_atom": 0, "magnetic_order": "none"}, "notes_on_the_results": {"notes": ["No value is given. The calculation couldn't be completed. There were 2 runs, in which the phonons' mesh, the k-points and the Fermi surface's mesh stood for supercells of the following widths. At 15, 31 and 82 Å, the run couldn't be completed. At 18, 36 and 107 Å, the same happened. For the linear response, the crystal was first relaxed again in r²SCAN, where its volume is 1.4% larger. The second relaxation and the linear response have no dispersion forces.", "The remaining notes are on the crystal's structure and ground state.", "The ground state's bands, in r²SCAN+rVV10, touch or overlap only slightly, and that functional can close a real gap."]}, "run_times": {"this_calculation": ["r²SCAN single point, 2 runs (5 atoms): 5 s (5×5×5 k-mesh) and 7 s (686 k-points) on 4 vCPUs (AMD EPYC).", "r²SCAN relaxation (5 atoms, 250 k-points, 4 steps): 7 s on 4 vCPUs (AMD EPYC).", "r²SCAN DFPT electron–phonon coupling with its ground state, Boltzmann resistivity and Eliashberg equations, stopped by an error, 2 runs (5 atoms): 7.6 min (6×6×6 k-mesh, 3×3×3 q-mesh) and 9.5 min (256 k-points, 32-point q-mesh) on 16 vCPUs (AMD EPYC).", "Together these used 4.6 vCPU-hours."]}}